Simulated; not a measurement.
{"formula": "Cs2NdNpO6", "space_group": "Fm-3m", "property": "effective masses", "method": {"name": "r²SCAN without spin–orbit coupling or phonons, as the bare bands' conductivity masses, averaged over each edge's carriers at 300 K", "program": "Our DFT code and BoltzTraP2 26.3.1"}, "notes": ["The distance to the next band is the least at one k-point, among the states within 0.1 eV of the edge.", "Real 4f levels, which are left out, can lie within the gap, and then take the place of a band edge.", "Values are capped at 50 mₑ. A heavier mass is only rough, and the interpolation's noise can make it far too light.", "In reality an actinide's 5f bands are much changed by spin–orbit coupling and by correlation, which are left out, so the figures for any edge that is made of them are only a rough guide.", "The remaining notes are on the crystal's structure and ground state.", "Nd is calculated as trivalent, with its 4f electrons held in the core, so their moment and levels are left out. Its PAW file is pslibrary's, regenerated with an added f projector that was set by agreement with VASP.", "Where empty 5f levels set the gap, that in r²SCAN can be far narrower than a hybrid functional's, and we haven't tested it against measurement.", "With spin–orbit coupling a gap in r²SCAN is usually too narrow, so it needn't be nearer the real one than the gap without.", "The ground state's values with spin–orbit coupling are our DFT code's without it, plus the changes that VASP finds in r²SCAN, since our DFT code can't add it with our PAW files that hold 4f electrons in the core."], "caution": "Some of these results are doubtful; see the notes after them.", "structure": {"cell": {"a": 8.896}, "sites": [["Cs", "8c", 0.25, 0.25, 0.25], ["Nd", "4a", 0, 0, 0], ["Np", "4b", 0.5, 0.5, 0.5], ["O", "24e", 0.2715, 0, 0]], "relaxed_in": "r²SCAN", "starting_structure": "a calculated one from the Alexandria database"}, "values": {"electron_mass_mₑ": "over 50", "electron_density_of_states_mass_mₑ": 45, "effective_density_of_conduction_states_at_300_K_per_cm3": 7.7e+21, "conduction_bottom_at": "Γ", "distance_to_the_next_conduction_band_eV": 0.75, "hole_mass_mₑ": 2.9, "hole_density_of_states_mass_mₑ": 10, "effective_density_of_valence_states_at_300_K_per_cm3": 8.3e+20, "valence_top_at": "Γ", "distance_to_the_next_valence_band_eV": 0.0}, "ground_state": {"method": "r²SCAN", "program": "our DFT code", "energy_above_hull_meV_per_atom": 54, "magnetic_order_without_4f_moments": "none"}, "notes_on_the_results": {"notes": ["Electrons, whose edge lies at Γ: 1200 mₑ in all directions. Their density-of-states mass, with all bands and valleys, is 45.4 mₑ. At the edge's own wavevector, the next band lies 1.00 eV higher. Among the states within 0.1 eV of the edge, that vertical distance falls to about 0.75 eV.", "Three bands meet at the valence top, to within 5 meV.", "The gap of these bands, 1.35 eV, is well under HSE06's with spin–orbit coupling, 2.54, so their edges may be other states than the real ones, or have other shapes.", "The remaining notes are on the crystal's structure and ground state.", "The ground state's band edges weren't searched for again with spin–orbit coupling, so its gap with that may be too wide."], "on_the_method": {"known_error": "We have no test on bands as narrow as its electrons', whose masses depend strongly on the functional, and whose real carriers often hop as small polarons."}}, "run_times": {"this_property": ["Our DFT code, r²SCAN single point with band energies, 2 runs (10 atoms, 4×4×4 k-mesh): 11 s (bands at 20 k-points) and 22 s (bands at 108 k-points) on 4 vCPUs (Intel Xeon).", "Our DFT code, r²SCAN single point with band energies, 3 runs (10 atoms, 4×4×4 k-mesh): from 9 s (bands at 250 k-points) to 12 s (bands at 320 k-points) on 16 vCPUs (Intel Xeon), summing to 33 s.", "BoltzTraP2, band interpolation and Boltzmann transport (10 atoms, 7 bands, 354 irreducible k-points): 8 s on 4 vCPUs (AMD EPYC).", "Together these used 12 vCPU-minutes."]}}